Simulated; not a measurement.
{"formula": "AmI2·2H2O", "space_group": "C2/c", "property": "electric field gradients and quadrupole couplings", "method": {"name": "r²SCAN", "program": "dft", "known_error": "In our tests on 74 crystals, none a known magnet or with a U, 83 quadrupole couplings lay typically 10% from the measured ones, but small ones can be far off, and in four salts with nearly degenerate d orbitals Fe's Mössbauer splittings were mostly 1.6 to 3 times too large."}, "notes": ["The gradients are for atoms at rest. Vzz is the tensor's principal value of largest size. A coupling is the size of eQVzz/h, for the isotope's tabulated quadrupole moment Q (Stone, IAEA, INDC(NDS)-0833, 2021). A site's number counts its element's sites in the structure's order.", "Spin–orbit coupling is left out, which can move the gradients at and beside Am and I. In our tests it moved some heavy elements' by next to nothing, and Bi's in Bi₂Se₃ by over half.", "The gradients are those of the magnetic state, whose order, uneven filling of the orbitals or slight distortion can give a site a gradient or an asymmetry that the structure's symmetry forbids. Where it makes a site's atoms differ, the largest is given. An NQR line leaves out the hyperfine field of that order, which would split it.", "Our tests had no ²H. Where water or a CH₃, NH₃ or NH₄ group turns, a measured coupling is an average, and can be far smaller.", "The remaining notes are on the crystal's structure and ground state.", "Nearly all the compounds of Am from which the hull is built are copies of like elements' compounds, so a missing competing phase is likelier than usual.", "A partly filled 5f shell has several states in r²SCAN, and a calculation can end in one that is up to 0.1 eV per atom above the lowest, with another gap and another ranking of the magnetic orders. In our tests against measurement, r²SCAN bound trivalent americium too weakly, by about 0.8 eV for each Am atom, and tetravalent by 0.4. So it can make americium divalent where it really isn't.", "The ground state's moments on americium are the spins alone, without the orbital moments that spin–orbit coupling brings. In trivalent americium, the usual kind, the orbital moment cancels the spin, so americium may really have no moment.", "r²SCAN puts the filled 5f levels of americium too high and the empty ones too low, so the real gap may be much wider than r²SCAN's, as it was by 1.5 to 2 eV in our tests of three dioxides.", "With spin–orbit coupling a gap in r²SCAN is usually too narrow, so it needn't be nearer the real one than the gap without.", "r²SCAN can choose the wrong magnetic order, or give one to a crystal that really has none."], "caution": "Some of these results are doubtful; see the notes after them.", "values": {"sites": {"Am": {"Vzz_1e21_V_per_m2": null}, "O": {"Vzz_1e21_V_per_m2": -13.2, "asymmetry": 0.81, "isotope": "17O", "quadrupole_coupling_size_MHz": 8.2, "highest_NQR_line_MHz": 2.24}, "H1": {"Vzz_1e21_V_per_m2": 3.84, "asymmetry": 0.1, "isotope": "2H", "quadrupole_coupling_size_MHz": 0.265, "highest_NQR_line_MHz": 0.205}, "H2": {"Vzz_1e21_V_per_m2": 3.59, "asymmetry": 0.11, "isotope": "2H", "quadrupole_coupling_size_MHz": 0.248, "highest_NQR_line_MHz": 0.193}, "I": {"Vzz_1e21_V_per_m2": 10.1, "asymmetry": 0.91, "Vzz_axis": "at 86° to the line to its nearest atom, an H", "isotope": "127I", "quadrupole_coupling_size_MHz": 169, "highest_NQR_line_MHz": 45.2}}}, "structure": {"cell": {"a": 10.215, "b": 7.478, "c": 8.452, "beta": 98.85}, "sites": [["Am", "4e", 0, 0.0981, 0.25], ["O", "8f", 0.0155, 0.1957, 0.9444], ["H", "8f", 0.0641, 0.2647, 0.5939], ["H", "8f", 0.0877, 0.2793, 0.9341], ["I", "8f", 0.2009, 0.4578, 0.3159]], "relaxed_in": "r²SCAN", "starting_structure": "a guess, made by putting other elements into another crystal's structure, with its cell estimated from like compounds, by learned potentials and a fit to DFT's volumes"}, "ground_state": {"method": "r²SCAN", "program": "dft", "energy_above_hull_meV_per_atom": 17, "magnetic_order": "ferromagnetic", "kind_of_order_is_decided_in_this_method": false}, "notes_on_the_results": {"notes": ["In 10²¹ V/m², Vzz comes out as +22.1 (asymmetry 0.46) at Am. That isn't given as a value, since the f shell may be partly filled, and this calculation can't be relied on for which of its orbitals are filled.", "By Löwdin's projections, I's p orbital along the axis of Vzz holds 1.75 electrons, and the two across it 1.84 each on average. These counts move charge from anions to cations, so they compare only between sites with like neighbours, and to about 0.03 electron. In our tests an imbalance of under 0.2 electron followed the gradient poorly.", "Where the asymmetry is near 1, Vzz's sign and axis say little.", "The remaining notes are on the crystal's structure and ground state.", "The magnetic order is undecided, since the lowest states are too close to rank with confidence.", "The gap depends on the order: in r²SCAN and on the same k-points, another state, with opposed spins and no net moment, has a gap that is 0.21 eV wider."]}, "run_times": {"this_property": ["r²SCAN single point with electric field gradients (18 atoms, 128 k-points, spin-polarised): 41 s on 16 vCPUs (Intel Xeon).", "r²SCAN single point (18 atoms, 128 k-points, spin-polarised): 63 s on 16 vCPUs (Intel Xeon).", "Together these used 28 vCPU-minutes."]}}